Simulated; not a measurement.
{"formula": "Sm2O3", "space_group": "P-3m1", "property": "elastic stiffness", "method": {"name": "r²SCAN, from the stresses under strains of about 1% with the atoms relaxed, at 0 K", "program": "our DFT code", "known_error": "In our tests of r²SCAN on semiconductors and insulators without moments, the bulk modulus was typically 6% from the measured one (167 crystals), and the shear modulus 4%, mostly too high (57)."}, "notes": ["The constants are the independent ones, in Voigt's notation, with x along a and y in the plane of a and b.", "The first three moduli are a polycrystal's, as Hill's means of Reuss's and Voigt's bounds, and they give the sound speeds and the Debye temperature. The hydrostatic bulk modulus is a single crystal's, in the limit of zero pressure. The minimum conductivity is Cahill's estimate of what vibrations alone would carry in the same solid fully disordered, at high temperature, and isn't the crystal's.", "An elastically stable crystal can still have unstable vibrations.", "With 4f held in the core, any softening from those electrons' order or their response to a strain is left out. In our tests on 19 such crystals of trivalent lanthanides, eight of them elements, the bulk modulus was typically 4% from the measured one.", "The remaining notes are on the crystal's structure and ground state.", "A real form can lie above another if it is made at high pressure or temperature. DFT can also misrank two forms, as r²SCAN puts rutile above anatase, and hcp Co above bcc.", "Sm is calculated as trivalent, with its 4f electrons held in the core, so their moment and levels are left out. Its PAW file is pslibrary's, regenerated with an added f projector that was set by agreement with VASP.", "Sm's empty 4f level may really lie below the conduction band, and narrow the gap.", "The gap in r²SCAN is usually too narrow, unless a real 4f level lies inside it."], "caution": "Some of these results are doubtful; see the notes after them.", "structure": {"cell": {"a": 3.777, "c": 5.941}, "sites": [["Sm", "2d", "1/3", "2/3", 0.2483], ["O", "1a", 0, 0, 0], ["O", "2d", "1/3", "2/3", 0.6456]], "relaxed_in": "r²SCAN", "starting_structure": "a calculated one from the Materials Project"}, "values": {"bulk_modulus_GPa": 144, "shear_modulus_GPa": 50.6, "young_modulus_GPa": 136, "poisson_ratio": 0.34, "elastically_stable": true, "elastic_constants_GPa": {"C11": 248, "C12": 144, "C13": 98.2, "C33": 166, "C44": 79.9, "C14": 42.8}, "density_g_per_cm3": 7.89, "hydrostatic_bulk_modulus_GPa": 138, "bulk_modulus_bounds_GPa": [138, 149], "shear_modulus_bounds_GPa": [37.5, 63.7], "universal_anisotropy_index": 3.6, "bulk_over_shear_modulus": 2.84, "young_moduli_along_x_y_z_GPa": [95.8, 95.8, 116], "linear_compressibilities_along_x_y_z_per_TPa": [1.48, 1.48, 4.29], "longitudinal_sound_speed_km_per_s": 5.17, "transverse_sound_speed_km_per_s": 2.53, "mean_sound_speed_km_per_s": 2.84, "debye_temperature_K": 346, "minimum_lattice_thermal_conductivity_W_per_m_K": 0.95}, "measured": ["Measured on Sm2O3 (phase not stated): Debye temperature 426 K.", "Measured on Sm2O3 (phase not stated): Poisson's ratio 0.32 (293 K).", "Measured on Sm2O3 (C2/m): Young's modulus 150 GPa (polycrystal, fit of published measurements to zero porosity and 0 degC).", "Measured on Sm2O3 (phase not stated): Young's modulus 183 GPa (293 K).", "Measured on Sm2O3 (C2/m): bulk modulus 153 GPa (powder, pressure-volume equation of state).", "Measured on Sm2O3 (monoclinic, C2/m): density 7.68 g/cm³.", "Measured on Sm2O3 (phase not stated): density 7.11 g/cm³.", "Measured on Sm2O3 (C2/m): shear modulus 54.8 GPa (polycrystal, room-temperature moduli extrapolated linearly to zero porosity)."], "ground_state": {"method": "r²SCAN", "program": "our DFT code", "energy_above_hull_meV_per_atom": 18, "magnetic_order_without_4f_moments": "none"}, "notes_on_the_results": {"notes": ["The crystal is so anisotropic that its polycrystal's shear modulus, and what follows from that, is only a rough guide.", "The remaining notes are on the crystal's structure and ground state.", "The crystal lies 18 meV per atom above another structure of this formula, a measured one (COD 1537836) in space group Ia-3."]}, "run_times": {"this_property": ["Our DFT code, r²SCAN relaxation in a fixed cell for the elastic constants, 4 runs (5 atoms, 288 k-points): from 13 s (3 steps) to 16 s (4 steps) on 4 vCPUs (AMD EPYC), summing to 55 s."]}}